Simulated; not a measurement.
{"formula": "Sn4BiSbTe2", "space_group": "P2/m", "property": "relaxed structure and formation energy", "method": {"name": "r²SCAN+rVV10", "program": "dft"}, "notes": ["A learned potential took the relaxation's first steps, and DFT finished it. No distortion of lower symmetry was looked for, except any that an order of spins or orbitals brings, so the crystal may be unstable against one.", "The hull is built from a list of measured and predicted phases of these elements, in the same method. Most of those were relaxed by a learned potential and then loosely by DFT, which in a few left the potential's cell as it was.", "Without spin–orbit coupling, which lowers free atoms of Tl, Pb, Bi and Po, the cohesive energy is too high.", "The states at the Fermi level are averaged over about 0.1 eV.", "A label such as Sn1 counts that element's sites, in the structure's order.", "Our list of phases has no other structure of this formula, so none was compared."], "values": {"formation_energy_eV_per_atom": -0.083, "energy_above_hull_meV_per_atom": null, "cohesive_energy_eV_per_atom": 3.11, "band_gap_eV": 0.0, "states_at_fermi_level_per_eV_per_atom": 0.58, "unenhanced_sommerfeld_coefficient_mJ_per_K2_per_mol_of_atoms": 1.38, "density_g_per_cm3": 7.26, "volume_Å3_per_atom": 30.31, "magnetic_order": "none", "formation_energy_with_spin_orbit_eV_per_atom": -0.077, "band_gap_with_spin_orbit_eV": 0.0, "states_at_fermi_level_with_spin_orbit_per_eV_per_atom": 0.53, "dimensions_of_bonding": 3, "is_polar": false, "nearest_neighbours_Å": {"Sn–Sb": 3.06, "Sn–Bi": 3.09, "Sn–Te": 3.13}, "neighbours": {"Sn1": "2 Sb at 3.06 Å, 1 Bi at 3.11 Å and 3 Te (1 at 3.16 and 2 at 3.17 Å)", "Sn2": "1 Sb at 3.07 Å, 2 Bi at 3.09 Å and 3 Te (2 at 3.13 and 1 at 3.20 Å)", "Bi": "6 Sn (4 at 3.09 and 2 at 3.11 Å) [octahedron]", "Sb": "6 Sn (4 at 3.06 and 2 at 3.07 Å) [octahedron]", "Te1": "6 Sn (4 at 3.17 and 2 at 3.20 Å) [TeSn₆ octahedron, angles 87 to 93°]", "Te2": "6 Sn (4 at 3.13 and 2 at 3.16 Å) [TeSn₆ octahedron]"}, "lowest_mixture_of_other_formulas": null, "energy_above_that_mixture_meV_per_atom": null}, "structure": {"cell": {"a": 7.658, "b": 4.343, "c": 7.719, "beta": 109.2}, "sites": [["Sn", "2m", 0.2566, 0, 0.7606], ["Sn", "2n", 0.253, 0.5, 0.242], ["Bi", "1a", 0, 0, 0], ["Sb", "1e", 0.5, 0.5, 0], ["Te", "1f", 0, 0.5, 0.5], ["Te", "1g", 0.5, 0, 0.5]], "relaxed_in": "r²SCAN+rVV10", "before_relaxation": {"source": "a calculated one from the Alexandria database", "space_group": "P2/m", "cell": {"a": 7.688, "b": 4.467, "c": 7.748, "beta": 108.93}, "sites": [["Sn", "2m", 0.2592, 0, 0.7602], ["Sn", "2n", 0.2505, 0.5, 0.243], ["Bi", "1a", 0, 0, 0], ["Sb", "1e", 0.5, 0.5, 0], ["Te", "1f", 0, 0.5, 0.5], ["Te", "1g", 0.5, 0, 0.5]]}}, "notes_on_the_results": {"notes": ["The values with spin–orbit coupling rest on a further run, with no atom moved. All the others leave it out. The coupling's change in the states at the Fermi level is only rough, above all near a band's edge, since its tetrahedra aren't corrected for the bands' curvature.", "Through its 3 Te, each Sn shares edges with 3 Sn, and corners with 9 Sn (Sn–Te–Sn 87 to 180°). That count leaves out Bi and Sb.", "The formation energy is relative to grey Sn, rhombohedral Bi, rhombohedral Sb and trigonal Te.", "No moments survive from a start with parallel spins."], "on_the_method": {"known_error": "On compounds with a large volume per atom in our tests, it missed measured formation enthalpies by 0.06 eV per atom and volumes by 1.7% on average. Its competing phases and elements may have used any of our builds. Put on one zero, their energies agreed within 0.13 meV per atom in nine of ten, but about one magnetic run in fifty ended in another state."}}, "run_times": {"relaxation_and_ground_state": ["The learned potential PET-MAD, first guess at the structure, which DFT may not use (8 atoms): 11 s on 4 vCPUs (AMD EPYC).", "r²SCAN+rVV10 single point, 2 runs (8 atoms): 12 s (140 k-points, light settings) and 14 s (36 k-points, spin-polarised) on 4 vCPUs (AMD EPYC).", "r²SCAN+rVV10 single point, 2 runs (8 atoms): 7 s (140 k-points, spin-polarised, light settings) and 14 s (384 k-points) on 16 vCPUs (AMD EPYC).", "r²SCAN+rVV10 relaxation, 2 runs (8 atoms): 22 s (144 k-points, 12 steps) and 23 s (384 k-points, 7 steps) on 16 vCPUs (AMD EPYC).", "r²SCAN+rVV10 single point with band energies (8 atoms, 200 k-points, bands at 265 k-points): 14 s on 16 vCPUs (AMD EPYC).", "r²SCAN+rVV10 single point with density of states (8 atoms, 80 k-points, 640-point k-mesh for the density of states): 10 s on 16 vCPUs (AMD EPYC).", "r²SCAN+rVV10+SOC single point with density of states (8 atoms, 80 k-points, 640-point k-mesh for the density of states): 36 s on 16 vCPUs (AMD EPYC).", "Together these used 36 vCPU-minutes."]}}